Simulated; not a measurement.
{"formula": "BaAlGe", "space_group": "P2_13", "property": "relaxed structure and formation energy", "method": {"name": "r²SCAN", "program": "dft", "known_error": "On alloys and other crystals with few anions or none in our tests, it missed measured formation enthalpies by 0.05 eV per atom and volumes by 1.5% on average. Its competing phases and elements may have used any of our builds. Put on one zero, their energies agreed within 0.13 meV per atom in nine of ten, but about one magnetic run in fifty ended in another state."}, "notes": ["A learned potential took the relaxation's first steps, and DFT finished it. No distortion of lower symmetry was looked for, except any that an order of spins or orbitals brings, so the crystal may be unstable against one.", "The hull is built from a list of measured and predicted phases of these elements, in the same method. Most of those were relaxed by a learned potential and then loosely by DFT, which in a few left the potential's cell as it was.", "The formation energy is relative to bcc Ba, fcc Al and diamond Ge."], "caution": "Some of these results are doubtful; see the notes after them.", "structure": {"cell": {"a": 7.018}, "sites": [["Ba", "4a", 0.1057, 0.1057, 0.1057], ["Al", "4a", 0.4109, 0.4109, 0.4109], ["Ge", "4a", 0.8241, 0.8241, 0.8241]], "relaxed_in": "r²SCAN", "before_relaxation": {"source": "a calculated one from the Alexandria database", "space_group": "P2_13", "cell": {"a": 7.067}, "sites": [["Ba", "4a", 0.1057, 0.1057, 0.1057], ["Al", "4a", 0.4103, 0.4103, 0.4103], ["Ge", "4a", 0.8241, 0.8241, 0.8241]]}}, "values": {"formation_energy_eV_per_atom": -0.49, "energy_above_hull_meV_per_atom": 84, "cohesive_energy_eV_per_atom": 3.66, "band_gap_eV": 0.0, "states_at_fermi_level_per_eV_per_atom": 0.17, "unenhanced_sommerfeld_coefficient_mJ_per_K2_per_mol_of_atoms": 0.4, "density_g_per_cm3": 4.55, "volume_Å3_per_atom": 28.81, "magnetic_order": "antiferromagnetic", "kind_of_order_is_decided_in_this_method": true, "net_moment_μB_per_formula_unit": 0.0, "dimensions_of_bonding": 3, "is_polar": false, "nearest_neighbours_Å": {"Al–Ge": 2.56, "Ba–Ge": 3.42}, "neighbours": {"Ba": "4 Ge at 3.42 Å, 7 Al (3 at 3.66, 1 at 3.71 and 3 at 3.88 Å) and 6 Ba at 4.31 Å", "Al": "3 Ge at 2.56 Å and 7 Ba (3 at 3.66, 1 at 3.71 and 3 at 3.88 Å)", "Ge": "3 Al at 2.56 Å and 4 Ba at 3.42 Å"}, "lowest_mixture_of_other_formulas": [{"formula": "Ba3Al2Ge4", "space_group": "C2/m", "share_of_atoms": 0.6, "formation_energy_eV_per_atom": -0.611, "structure_is_by_analogy": true}, {"formula": "Ba3Al2Ge2", "space_group": "Immm", "share_of_atoms": 0.233, "formation_energy_eV_per_atom": -0.586, "structure_is_from": "the Materials Project"}, {"formula": "BaAl4", "space_group": "I4/mmm", "share_of_atoms": 0.167, "formation_energy_eV_per_atom": -0.28, "structure_is_from": "the Materials Project"}], "energy_above_that_mixture_meV_per_atom": 60}, "measured": ["Measured on BaAlGe (P-6m2): band gap 0 eV (a metal, no gap)."], "notes_on_the_results": {"notes": ["The states at the Fermi level are averaged over about 0.1 eV. Its bands overlap so little that this average may be what gives it most of them, so they and the Sommerfeld coefficient are only rough.", "The crystal lies 84 meV per atom above another structure of this formula, one built by analogy with a form of BaGaGe, in space group P6_3/mmc. That structure has a formation energy of −0.574 eV per atom and 28.3 Å³ per atom, and is listed with 12 atoms in its primitive cell. On its own mesh of k-points, that structure's gap is zero in r²SCAN.", "Another structure of this formula, one from the Materials Project in space group P-6m2, lies 82 meV per atom below the crystal.", "Only some starts reach its moments, and DFT often gives such a metal moments that the real one lacks, so this one's may not be real.", "In its magnetic order, a distortion strains the crystal by up to 0.4% and shifts atoms by up to 0.02 Å, which is averaged out in the structure that is given.", "It has no gap, as the valence and conduction bands overlap, by at least 0.16 eV."]}, "run_times": {"relaxation_and_ground_state": ["The learned potential PET-MAD, first guess at the structure, which DFT may not use (12 atoms): 10 s on 4 vCPUs (AMD EPYC).", "r²SCAN single point, 8 runs (12 atoms): from 14 s (5×5×5 k-mesh, light settings) to 33 s (5×5×5 k-mesh, spin-polarised, light settings) on 4 vCPUs (Intel Xeon), summing to 2.9 min.", "r²SCAN single point, 5 runs (spin-polarised, light settings): from 14 s (12 atoms, 5×5×5 k-mesh) to 1.7 min (24 atoms, 54 k-points) on 16 vCPUs, summing to 3.9 min.", "r²SCAN relaxation, 5 runs (spin-polarised): from 9 s (12 atoms, 108 k-points, 5 steps) to 2.6 min (24 atoms, 64 k-points, 4 steps) on 16 vCPUs, summing to 5.4 min.", "r²SCAN single point with band energies, 2 runs (24 atoms, 128 k-points, spin-polarised): 2.5 min (bands at 20 k-points) and 3.9 min (bands at 124 k-points) on 16 vCPUs (Intel Xeon).", "Together these used 4.4 vCPU-hours."]}}